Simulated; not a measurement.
{"formula": "Na2Co3O6", "space_group": "C2/m", "property": "refractive index and optical absorption", "method": {"name": "r²SCAN+U by independent particles, moved to HSE06's gap, without excitons, local fields, phonons or spin–orbit coupling", "program": "dft", "known_error": "We have no test on magnets, and in our tests on 54 other crystals with direct gaps over 1.2 eV, it missed the refractive index measured below the gap by 3% on average."}, "notes": ["In a magnet one shift for all transitions is crude, and those within an ion's own shell, which colour many such crystals, are missing.", "The onsets share the error of HSE06's gap. In our tests on 44 magnetic insulators of 3d metals, HSE06 missed the measured gap, mostly an edge of absorption, by 0.7 eV on average, and was usually too wide.", "The remaining notes are on the crystal's structure and ground state.", "In our tests on oxides, the gap in r²SCAN with a U missed measured ones by 0.5 eV on average, and was about as often too wide as too narrow.", "r²SCAN+U can choose the wrong magnetic order, or give one to a crystal that really has none."], "structure": {"cell": {"a": 4.9, "b": 8.482, "c": 5.593, "beta": 107.3}, "sites": [["Na", "4g", 0, 0.1685, 0], ["Co", "2c", 0, 0, 0.5], ["Co", "4h", 0, 0.334, 0.5], ["O", "4i", 0.2647, 0, 0.3162], ["O", "8j", 0.2256, 0.1659, 0.683]], "relaxed_in": "r²SCAN+U (U = 2.3 eV on Co)", "starting_structure": "a calculated one from the Alexandria database"}, "values": {"refractive_index_at_long_wavelengths": 2.32, "electronic_permittivity": 5.37, "refractive_index_at_589_nm": 2.51, "refractive_index_at_589_nm_by_polarisation": {"perpendicular to the ab plane": 2.17, "along a": 2.66, "along b": 2.68}, "birefringence_at_long_wavelengths": 0.392, "birefringence_at_589_nm": 0.506, "abbe_number": 6.7, "onset_of_direct_absorption_at_1_per_μm_eV": 2.81, "onset_above_band_gap_eV": 0.02, "onset_of_direct_absorption_at_10_per_μm_eV": 3.0, "direct_absorption_at_589_nm_per_μm": 0, "efficiency_of_an_ideal_solar_cell_0.5_μm_thick_by_direct_absorption_percent": 6.9}, "ground_state": {"method": "r²SCAN+U", "program": "dft", "energy_above_hull_meV_per_atom": 0, "magnetic_order": "antiferromagnetic"}, "notes_on_the_results": {"notes": ["Every transition is moved up by 1.02 eV, which makes the least direct gap 2.81 eV, as in HSE06. The band gap in HSE06 is 2.79 eV, and without phonons nothing is absorbed between the two.", "The transition across r²SCAN+U's least direct gap is weak: its Kane energy 2|p|²/m is 0.03 eV, as a mean over polarisations. No transition at that point up to 3.0 eV higher has a mean Kane energy of 1 eV.", "The polarisations' onsets lie close together: their spread, from where one reaches 1 per μm to where all do, is 0.01 eV.", "Up to 10 eV, the mean ε₂, smoothed by 0.1 eV, has peaks of 5.0 at 3.3 eV, 6.1 at 4.2 eV, 7.9 at 5.2 eV and 4.6 at 7.6 eV.", "Sunlight (AM1.5G) offers 3.2 mA/cm² above the band gap of 2.79 eV, of which a film 500 nm thick on a mirror, with no reflection at its front, absorbs 3.0. With only the radiative loss of a perfect absorber with that gap, a film's efficiency would be 6.9%."]}, "run_times": {"this_property": ["HSE06 single point with band energies (22 atoms, 36 k-points, bands at 7 k-points, spin-polarised): 2.1 min on 16 vCPUs (Intel Xeon).", "r²SCAN+U single point with independent-particle optics (22 atoms, 192 k-points, 189 bands, k·p interpolation between the k-points, spin-polarised): 84 s on 16 vCPUs (AMD EPYC).", "r²SCAN+U single point with independent-particle optics (22 atoms, 192 k-points, 1 k-point for the optics, 60 empty bands, spin-polarised): 2.5 min on 16 vCPUs (Intel Xeon).", "Together these used 97 vCPU-minutes."]}}